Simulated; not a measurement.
{"formula": "ScCrO3", "space_group": "Pnma", "property": "orbital make-up of the electronic states", "method": {"name": "r²SCAN+U (U = 1 eV on Cr), with Löwdin's projections of the states", "program": "our DFT code", "known_error": "In our tests on eleven compounds of Cr to Ni, VASP's U, which acts on other orbitals than our DFT code's, gave the d states 1 to 9 points more of the valence edge, in one made the lowest empty state another band's, and moved the d states' centre up by up to 0.4 eV and the anion's p down by up to 0.6 in the five where those were compared, while another choice of orbitals often changes a share by 10 to 60% of itself."}, "notes": ["Our DFT code projects the states on free atoms' orbitals, made orthogonal by Löwdin's method, and our own script averages over energy, so counts and shares are approximate.", "A shell's centre is the mean energy of the middle 80% of its filled states, over all its element's atoms, and its marks are the means around their 10% and 90% points. Its count includes its share of the bonds, so a formally empty shell has one too.", "What a shell has below the lowest energy that is counted, as in the 2s bands of N, O and F, is left out, so its count can be short.", "Energies are from the valence-band top, and states are counted down to −12 eV. A shell may have gaps between its marks, so its centre is a mean and needn't be a level. Weight in a distant band can pull a mark far out, and the centre too.", "The U lowers the filled states of the shell that it acts on and raises the empty ones, so these figures depend on its size.", "The shares of the highest filled and the lowest empty state are means over any states that are degenerate with them. Those within 0.3 eV can differ, since a flatter band nearby can outweigh that state.", "The rest of the states lies in shells that aren't named, such as most elements' outer s, or in no orbital, as between the atoms. Most metals' empty p shells aren't projected on, so their neighbours' counts and shares take in part of that weight.", "The d shell of Sc is wide enough to take in part of the neighbours' states, so its weight in the filled states can be too high.", "The remaining notes are on the crystal's structure and ground state.", "In our tests on oxides, the gap in r²SCAN with a U missed measured ones by 0.5 eV on average, and was about as often too wide as too narrow.", "r²SCAN+U can choose the wrong magnetic order, or give one to a crystal that really has none."], "structure": {"cell": {"a": 5.359, "b": 7.403, "c": 5.025}, "sites": [["Sc", "4c", 0.0717, 0.25, 0.4749], ["Cr", "4a", 0, 0, 0], ["O", "4c", 0.4395, 0.25, 0.6387], ["O", "8d", 0.191, 0.57, 0.6846]], "relaxed_in": "r²SCAN+U (U = 1 eV on Cr)", "starting_structure": "a calculated one from the Materials Project"}, "values": {"filled_shells": {"Sc 3d": {"electrons_per_atom": 1.2, "centre_eV": -3.73, "lower_mark_eV": -5.6, "upper_mark_eV": -1.6}, "Cr 3d": {"electrons_per_atom": 4.1, "centre_eV": -2.26, "lower_mark_eV": -5.3, "upper_mark_eV": -0.2}, "O 2p": {"electrons_per_atom": 5.0, "centre_eV": -3.46, "lower_mark_eV": -5.4, "upper_mark_eV": -1.5}}, "shares_within_0.3_eV_of_the_valence_band_top_percent": {"Cr 3d": 60, "O 2p": 35, "Sc 3d": 3, "the rest": 3}, "shares_within_0.3_eV_of_the_conduction_band_bottom_percent": {"Cr 3d": 68, "Sc 3d": 16, "O 2p": 8, "the rest": 8}, "shares_of_the_highest_filled_state_percent": {"Cr 3d": 61, "O 2p": 34, "Sc 3d": 2, "the rest": 3}, "shares_of_the_lowest_empty_state_percent": {"Cr 3d": 68, "Sc 3d": 17, "O 2p": 6, "the rest": 8}}, "ground_state": {"method": "r²SCAN+U", "program": "our DFT code", "energy_above_hull_meV_per_atom": 23, "magnetic_order": "antiferromagnetic"}, "run_times": {"this_property": ["Our DFT code, r²SCAN+U single point with density of states (20 atoms, 100 k-points, 968-point k-mesh for the density of states, spin-polarised): 65 s on 16 vCPUs (AMD EPYC)."]}}